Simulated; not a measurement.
{"formula": "Sr6P3F", "space_group": "Cmc2_1", "property": "relaxed structure and formation energy", "method": {"name": "r²SCAN+rVV10", "program": "dft"}, "notes": ["A learned potential took the relaxation's first steps, and DFT finished it. No distortion of lower symmetry was looked for, except any that an order of spins or orbitals brings, so the crystal may be unstable against one.", "The hull is built from a list of measured and predicted phases of these elements, in the same method. Most of those were relaxed by a learned potential and then loosely by DFT, which in a few left the potential's cell as it was.", "The states at the Fermi level are averaged over about 0.1 eV.", "A label such as Sr1 counts that element's sites, in the structure's order.", "The formation energy is relative to fcc Sr (ferromagnetic in r²SCAN+rVV10, unlike the real metal; the moments lower that metal by about 8 meV per Sr atom), black P (measured enthalpies usually start from red P or else from white P, which lies higher) and F₂ molecules.", "Our list of phases has no other structure of this formula, so none was compared.", "r²SCAN+rVV10 can give a metal moments that are too large, or that the real one lacks, and can choose the wrong order."], "caution": "Some of these results are doubtful; see the notes after them.", "structure": {"cell": {"a": 11.817, "b": 14.739, "c": 7.155}, "sites": [["Sr", "4a", 0, 0.041, -0.0035], ["Sr", "4a", 0, 0.2213, 0.5], ["Sr", "8b", 0.1601, 0.2698, 0.0145], ["Sr", "8b", 0.1625, 0.4786, 0.5179], ["P", "4a", 0, 0.3878, 0.2371], ["P", "8b", 0.1758, 0.1077, 0.294], ["F", "4a", 0, 0.1928, 0.8528]], "relaxed_in": "r²SCAN+rVV10", "before_relaxation": {"source": "a calculated one from the Alexandria database", "space_group": "Cmc2_1", "cell": {"a": 11.906, "b": 14.847, "c": 7.22}, "sites": [["Sr", "4a", 0, 0.0414, 0], ["Sr", "4a", 0, 0.2211, 0.495], ["Sr", "8b", 0.1608, 0.2706, 0.015], ["Sr", "8b", 0.1631, 0.477, 0.514], ["P", "4a", 0, 0.389, 0.232], ["P", "8b", 0.1767, 0.1077, 0.293], ["F", "4a", 0, 0.1939, 0.8498]]}}, "values": {"formation_energy_eV_per_atom": -1.513, "energy_above_hull_meV_per_atom": 103, "cohesive_energy_eV_per_atom": 3.83, "band_gap_eV": 0.0, "states_at_fermi_level_per_eV_per_atom": 0.33, "unenhanced_sommerfeld_coefficient_mJ_per_K2_per_mol_of_atoms": 0.77, "density_g_per_cm3": 3.4, "volume_Å3_per_atom": 31.16, "magnetic_order": "ferromagnetic", "kind_of_order_is_decided_in_this_method": false, "net_moment_μB_per_formula_unit": 1.8, "dimensions_of_bonding": 3, "is_polar": true, "nearest_neighbours_Å": {"Sr–F": 2.46, "Sr–P": 3.02}, "neighbours": {"Sr1": "1 F at 2.46 Å and 4 P (2 at 3.13 and 2 at 3.35 Å) [distorted SrFP₄ square pyramid]", "Sr2 and Sr3": "1 F at 2.49 to 2.56 Å and 3 P at 3.02 to 3.12 Å [SrFP₃, with angles of 86 to 138°]", "Sr4": "4 P at 3.03 to 3.17 Å [SrP₄ tetrahedron, angles 102 to 129°]", "P1": "7 Sr (2 at 3.02, 3 at 3.09 and 2 at 3.17 Å)", "P2": "7 Sr at 3.03 to 3.35 Å", "F": "4 Sr (1 at 2.46, 2 at 2.49 and 1 at 2.56 Å)"}, "shortest_distances_of_other_pairs_Å": {"Sr–Sr": 3.63}, "lowest_mixture_of_other_formulas": [{"formula": "Sr5P3", "space_group": "P6_3/mcm", "share_of_atoms": 0.8, "formation_energy_eV_per_atom": -1.217, "structure_is_by_analogy": true}, {"formula": "SrF2", "space_group": "Fm-3m", "share_of_atoms": 0.15, "formation_energy_eV_per_atom": -4.284, "structure_is_from": "the Materials Project"}, {"formula": "Sr", "share_of_atoms": 0.05}], "energy_above_that_mixture_meV_per_atom": 103}, "notes_on_the_results": {"notes": ["Through its 4 P and 1 F, Sr1 shares edges with 8 Sr, and corners with 11 Sr (Sr–F/P–Sr 113 to 162°). Through their 3 P and 1 F, Sr2 and Sr3 each share edges with 4 Sr, and corners with 13 Sr (Sr–P/F–Sr 82 to 169°). Through its 4 P, Sr4 shares edges with 5 Sr, and corners with 14 Sr (Sr–P–Sr 87 to 169°).", "The magnetic order is undecided, since the lowest states are too close to rank with confidence."], "on_the_method": {"known_error": "On compounds with a large volume per atom in our tests, it missed measured formation enthalpies by 0.06 eV per atom and volumes by 1.7% on average. Its competing phases and elements may have used any of our builds. Put on one zero, their energies agreed within 0.13 meV per atom in nine of ten, but about one magnetic run in fifty ended in another state."}}, "run_times": {"relaxation_and_ground_state": ["The learned potential PET-MAD, first guess at the structure, which DFT may not use (20 atoms): 11 s on 4 vCPUs (AMD EPYC).", "r²SCAN+rVV10 single point (20 atoms, 16 k-points, spin-polarised): 56 s on 4 vCPUs (Intel Xeon).", "r²SCAN+rVV10 single point, 11 runs (20 atoms): from 10 s (54 k-points, light settings) to 54 s (180 k-points, spin-polarised) on 16 vCPUs, summing to 5.3 min.", "r²SCAN+rVV10 relaxation, 2 runs (20 atoms, 72 k-points): 22 s (5 steps) and 82 s (spin-polarised, 8 steps) on 16 vCPUs (AMD EPYC).", "r²SCAN+rVV10 single point with band energies (20 atoms, 180 k-points, bands at 86 k-points, spin-polarised): 91 s on 16 vCPUs (AMD EPYC).", "Together these used 2.4 vCPU-hours."]}}